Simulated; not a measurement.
{"formula": "HfZrO4", "space_group": "P2_1", "property": "point defect", "of": {"defect": "interstitial H"}, "method": {"name": "HSE06 supercell at one k-point, with the atoms relaxed from where r²SCAN left them after a search in PBEsol, and corrected for its size, with r²SCAN's changes of energy in a larger supercell of 192 atoms", "program": "VASP 6.6.1, with our DFT code for the band gap and the permittivities, and pydefect 0.10.1 for the correction", "known_error": "Hydrogen's levels were 0.09 eV from measured ones on average in eight semiconductors, though in wide gaps it came out deep where a shallow state is also seen; those tests had no larger supercell and no relaxation in the hybrid."}, "notes": ["Charges from +1 to −3 were calculated, in a supercell of 96 atoms whose images lie 10.5 Å apart. There, at one mean-value k-point, away from Γ, VASP relaxed 45 defect structures with PBEsol, and then, with r²SCAN, the best at each charge that the defect held. A relaxation stops, often at its first step in the second functional, once it is predicted to gain under 4 meV more in the first or 8 meV in the second, and that gain is counted. One that runs out of steps may have up to 50 meV left. The size correction (after Kumagai and Oba) uses a static permittivity of 20 to 26 by axis.", "The study in r²SCAN has these doubts. A charge more negative than −1 would be unusual for this defect, and isn't counted. Its last electrons may be trapped on the host's atoms beside it. Whether a charge more negative than −1 is stable isn't known, since that turns on an energy that this method can't give. The hybrid started only from its structures, so a level beside a charge of −3 isn't settled here either.", "Only its likeliest places were calculated, so a lower one may have been missed. Only the nearest neighbours are listed, so longer bonds may be left out.", "The remaining notes are on the crystal's structure and ground state.", "The gap in r²SCAN is typically 20 to 30% too narrow, by our tests."], "caution": "Some of these results are doubtful; see the notes after them.", "structure": {"cell": {"a": 5.051, "b": 5.078, "c": 5.267, "beta": 90.03}, "sites": [["Hf", "2a", 0.2324, 0, 0.032], ["Zr", "2a", 0.2341, 0.5011, 0.4687], ["O", "2a", 0.0367, 0.2498, 0.7327], ["O", "2a", 0.0386, 0.7501, 0.7709], ["O", "2a", 0.428, 0.1387, 0.3662], ["O", "2a", 0.4338, 0.6433, 0.133]], "relaxed_in": "r²SCAN", "starting_structure": "an ordered model of a disordered alloy, made by putting other elements into a structure from the Materials Project or the Crystallography Open Database and relaxing it with the learned potential PET-OMat"}, "values": {"host_band_gap_eV": 5.74, "stable_charges": [1, -1], "further_charges_may_be_stable": true, "transition_levels": [{"charges": "+1/-1", "above_valence_band_eV": 4.02, "below_conduction_band_eV": 1.72}]}, "ground_state": {"method": "r²SCAN", "program": "our DFT code", "energy_above_hull_meV_per_atom": 19, "magnetic_order": "none"}, "notes_on_the_results": {"notes": ["VASP then relaxed the perfect cell and six of the defect's structures in HSE06, on the same lattice. The perfect cell's atoms moved by up to 0.03 Å, which gained 0.05 eV, and the defect's structures were given the same moves beforehand. The valence-band top is the perfect cell's highest level, moved by r²SCAN's step from its k-point to the true top. The gap of 5.74 eV is HSE06's by our DFT code on r²SCAN's structure, plus the 0.03 eV by which relaxing widened it at the cell's k-point. These values leave out spin–orbit coupling, which narrows the ground state's gap by 0.03 eV.", "With r²SCAN, VASP also relaxed the states that are stable or nearly so in a larger supercell, of 192 atoms whose images lie 14.3 Å apart, and corrected them likewise. That changed their energies by 0.00 eV at +1, +0.02 eV at 0, +0.03 eV at −1, +0.06 eV at −2 and +0.10 eV at −3. HSE06 wasn't run in that cell, and its energies at those charges are given the same changes.", "As the Fermi level rises through the gap, the defect's charge seems to go from +1 to −1, then −3. (+1/−1) lies 4.02 eV above the valence-band top and 1.72 eV below the conduction-band bottom. It takes more than one electron at once (negative U), and there the charge 0 lies 1.28 eV higher. (−1/−3) isn't settled, and came out 5.31 eV above the valence-band top and 0.43 eV below the conduction-band bottom. It takes more than one electron at once (negative U), and there the charge −2 lies 0.12 eV higher.", "Counting from the valence-band top, the study from r²SCAN's energies, in HSE06's gap of 5.71 eV on r²SCAN's structure, has (+1/−1) at 3.90 eV; (−1/−3) at 5.20 eV. Not all of that study's levels are settled.", "At a charge of +1, it has 1 O at 0.98 Å. At a charge of −1, it has 1 Zr at 1.97 Å, 1 Hf at 2.05 Å and 5 O at 2.14 to 2.34 Å. At a charge of −3, it has 1 Zr at 1.93 Å, 2 Hf at 2.00 to 2.08 Å and 3 O at 2.14 to 2.31 Å, and 2 O atoms have moved 0.7 Å away from it.", "The defect's own relaxation in HSE06 gained 0.03 eV at +1, 0.02 eV at 0, 0.01 eV at −1, 0.02 eV at −2 and 0.03 eV at −3.", "From H₂ gas at 1000 K and 1 bar, whatever else that would form, H⁺ costs −2.01 eV with the Fermi level at the valence-band top.", "The following capture's numbers are only for information, and aren't settled, since one of its two states isn't counted as stable. At a charge of −3 the defect can capture a hole from the valence-band top, which frees 5.19 eV. The atoms then move, by 3.8 amu^½ Å in mass-weighted distance, and give 1.04 eV to phonons, so the emission peaks at 4.15 eV. Of that relaxation, 0.26 eV is the correction for the cell's size, mostly for the ions' polarisation beyond it. The motion and its forces are only those within the cell. By the forces that set off that motion, the phonons' mean energy is 53 meV, and so the Huang–Rhys factor is 20. That makes the band 0.55 eV wide at half its height in the cold, and 0.63 eV at 300 K. The two states' parabolas cross 4.1 eV up, which is the classical barrier to capture without light. Any error in HSE06's gap passes into these energies. This capture is at the level (−2/−3), 5.19 eV above the valence-band top and 0.55 eV below the conduction-band bottom. That isn't among the levels above, since the state at a charge of −2 misses being stable by 0.12 eV where it comes nearest. In that state, with one unpaired electron and 59% of the atoms' spin on one Zr, it has 1 Zr at 1.95 Å, 2 Hf at 2.00 to 2.20 Å and 4 O at 2.15 to 2.34 Å.", "HSE06 often makes so wide a gap too narrow, by a few tenths of an eV or, in the widest, by over 2 eV, so levels may lie further from one edge or both than is given, and one just inside the true gap may be missed."]}, "run_times": {"this_property": ["Our DFT code, r²SCAN single point (12 atoms, 90 k-points): 17 s on 4 vCPUs (Intel Xeon Platinum 8488C).", "Our DFT code, HSE06 single point with band energies (12 atoms, 36 k-points, bands at 9 k-points): 2.0 min on 16 vCPUs (AMD EPYC).", "Our DFT code, r²SCAN single point with band energies (12 atoms, 128 k-points, bands at 4 k-points): 21 s on 4 vCPUs (Intel Xeon).", "Our DFT code, r²SCAN DFPT Γ-point phonons, permittivity and Born charges with their ground state (12 atoms, 90 k-points, 90-point k-mesh for the density and further k-points of its own for the field's response): 1.8 min on 4 vCPUs (Intel Xeon 6975P-C).", "pydefect, finite-size charge corrections, 65 runs: 2 to 4 s each on 4 vCPUs, summing to 2.7 min.", "Its runs, timed or not, include those on the perfect crystal, and the semilocal search for the defect's structures."]}}